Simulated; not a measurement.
{"series": "F atoms in place of O in amorphous In–Zn oxide (In:Zn = 1:5)", "what_changes": "the site, named by the metals about the O that was taken out", "about": "These values are gathered from the members' own records, and the series may have further members that aren't given here. A pair of members is compared in the methods that have both. The methods disagree on it if two put it in opposite orders, each by more than any stated margin, and it's otherwise too close to tell if one is within that margin. Signs are counted likewise. A percentage is null where the mean size is within the margin. Agreement between methods doesn't show that they're right.", "quantities": [{"quantity": "the level (+1/−1) from the conduction edge, in eV"}, {"quantity": "the formation energy at charge +1, in eV"}, {"quantity": "the formation energy at charge −1, in eV"}, {"quantity": "the barrier of the lowest hop found at charge +1 (F moves to another place), in eV", "methods_and_checks": ["Plane-wave PAW DFT in our DFT code, in periodic amorphous cells of about 72 metal atoms that a learned potential quenched and r²SCAN relaxed. r²SCAN found the structures, and the hybrids are single points there. DD-PBE0 has 1/ε∞ of exact exchange, and HISS is a double range-separated hybrid. Each site is an O that was chosen at random, apart from its cell's others. \"HSE06, relaxed\" is no single point, but has each structure converged again in HSE06. At each charge DFT relaxed starting structures about the site. Where a first round of those gave a form of the wanted sort, with an even number of electrons, a learned potential proposed more. The lowest form of that sort was taken, which needn't be the lowest in the cell. Where hops were searched, it then settled, step by step, into any lower minimum that it reaches with its charge kept, either over less than 0.2 eV or, if that minimum is no hop away, by a way no higher than its lowest hop. The film wasn't annealed about it. At +1 it's the ion F⁻ at the chosen O's site, or within 2.5 Å of it. At −1, r²SCAN searched for a form that traps two further electrons on metals, of which one lies within 4.2 Å of that site or of the ion. Where there is none, or the level (+1/−1) lies over the conduction edge, it's a shallow donor as far as this search shows, and any such trap is at most metastable. Its starts had the ion at or beside its site, so that form and level are for an ion that has had no time to diffuse away. Parting into a neutral vacancy and a distant ion is often lower, and is estimated apart, where both were calculated. That adds the vacancy's formation energy to that of the added ion that is its cell's lowest in r²SCAN, with no interaction or barrier. Charge 0 wasn't searched, since all three traps of one electron that we tested gave it to the band in a larger cell. A hop moves the defect by over 1.5 Å, or changes which anions are bonded to each other. It keeps its charge all the way, and in r²SCAN has a barrier back of at least 0.15 eV. Ways on which the charge leaves for a band weren't aimed at, and don't count. A move of under 2.5 Å counts only if the ion both loses a metal and gains one. Changing places with an O was hardly searched. A hop may only cross the void that it's in, and leaving that can take several times as much, so the lowest doesn't show how mobile it is. Its hops were aimed at places between the film's atoms. Most leave its own site vacant, though an O may move in. Those by way of a second vacancy, which may be far lower, weren't searched. A hop's barrier is r²SCAN's highest saddle over the start, with no zero-point energy or correction for images. Where it has several, those within 0.1 eV of that one were tested too, and some lower ones, as where its prefactor is large. Its rate adds the waiting time over any of them that lengthens the wait by a quarter or more in some method. An untested one may still be the slowest. A rate is along that one way, and counts no time in any minimum but the start. A hop's end may fall further. A single hop may be undone, so these aren't the activation energies of diffusion. A hop is a site's lowest of its sort in r²SCAN, even where the defect would sooner ionise. A site has no value where none of that sort was converged, and may have none where its search suggests a lower one, so those that have one needn't be typical. Nor has it one in a method in which the hop is shallow, with a filled level at its start or a counted saddle over the conduction edge or within 0.3 eV of it. Of a site's hops that end with the same sort of bonds among anions, only the lowest counts, and none does where a lower way was left unjoined. At 14 sites of seven such defects in two compositions, r²SCAN's search was repeated with about twice the starts and paths. Two, of F and Cl in an O's place, found lower starts and hadn't ended. Of the others' 14 lowest barriers, eight stayed within 0.05 eV, and six fell, by 3 to 23%, so a lower hop is often missed. Converged again in cells four times as large, in r²SCAN at the lower cutoff, 13 barriers moved by 0.06 eV (root mean square; 4% of their mean), and one of them by about 20%. Another, which moves 26 atoms, didn't converge there. At the same structures, 94 r²SCAN barriers, none of them O₂'s, differed in VASP by 0.05 eV (root mean square; 4% of their mean), and the oxide ion's by 9%. Against the RPA at the same structures, 131 barriers of F, Cl, N₂ and the oxide ion differed by 8% in r²SCAN, 4% in HSE06, 5% in DD-PBE0 and 14% in HISS (root mean squares, over their mean of 1.3 eV). These defects' prefactors weren't tested, and nor was the harmonic approximation. We know of no measured barrier or rate that is surely this defect's, so these values are unchecked."], "members": [{"member": "cell 1, site 131 (Zn4)", "note": "Its own metals are Zn3. Its defect led to a lower form of the cell. ", "r²SCAN": 1.07, "HSE06": 1.14, "DD-PBE0": 1.14, "HISS": 1.2, "HSE06, relaxed": 1.13}, {"member": "cell 1, site 141 (In2Zn)", "note": "Its defect led to a lower form of the cell.", "HISS": 1.11, "HSE06, relaxed": 1.07}, {"member": "cell 2, site 94 (Zn4)", "note": "Its own metals are Zn3. It starts from a lower form than the first search's, into which it settled.", "r²SCAN": 2.22, "HSE06": 2.35, "DD-PBE0": 2.35, "HISS": 2.47, "HSE06, relaxed": 2.34}, {"member": "cell 3, site 128 (In2Zn2)", "note": "Its own metals are InZn2.", "r²SCAN": 1.84, "HISS": 1.79}, {"member": "cell 3, site 145 (InZn3)", "note": "Its own metals are InZn2.", "r²SCAN": 1.32, "HSE06": 1.42, "DD-PBE0": 1.41, "HISS": 1.41, "HSE06, relaxed": 1.41}, {"member": "cell 4, site 113 (Zn4)", "note": "Its own metals are Zn3.", "r²SCAN": 1.88, "HSE06": 1.94, "DD-PBE0": 1.94, "HISS": 1.95, "HSE06, relaxed": 1.95}, {"member": "cell 4, site 115 (Zn4)", "r²SCAN": 1.26, "DD-PBE0": 1.34, "HSE06, relaxed": 1.34}, {"member": "cell 5, site 147 (In2Zn2)", "note": "Its own metals are In2Zn.", "r²SCAN": 1.85, "HSE06": 1.88, "DD-PBE0": 1.89, "HISS": 1.98, "HSE06, relaxed": 1.88}, {"member": "cell 6, site 120 (Zn4)", "note": "It starts from a lower form than the first search's, into which it settled.", "r²SCAN": 1.47, "HSE06": 1.52, "DD-PBE0": 1.53, "HISS": 1.63, "HSE06, relaxed": 1.51}]}, {"quantity": "the Fermi level at which the ion at charge +1 would take two electrons and part into a neutral vacancy and a distant ion, from the conduction edge, in eV"}, {"quantity": "the energy of filling the same site's vacancy from ½F₂, from charge 0 to +1, with electrons at the conduction edge, in eV", "methods_and_checks": ["Plane-wave PAW DFT in our DFT code, in periodic amorphous cells of about 72 metal atoms that a learned potential quenched and r²SCAN relaxed. r²SCAN found the structures, and the hybrids are single points there. DD-PBE0 has 1/ε∞ of exact exchange, and HISS is a double range-separated hybrid. Each site is an O that was chosen at random, apart from its cell's others. \"HSE06, relaxed\" is no single point, but has each structure converged again in HSE06. At each charge DFT relaxed starting structures about the site. Where a first round of those gave a form of the wanted sort, with an even number of electrons, a learned potential proposed more. The lowest form of that sort was taken, which needn't be the lowest in the cell. Where hops were searched, it then settled, step by step, into any lower minimum that it reaches with its charge kept, either over less than 0.2 eV or, if that minimum is no hop away, by a way no higher than its lowest hop. The film wasn't annealed about it. At +1 it's the ion F⁻ at the chosen O's site, or within 2.5 Å of it. At −1, r²SCAN searched for a form that traps two further electrons on metals, of which one lies within 4.2 Å of that site or of the ion. Where there is none, or the level (+1/−1) lies over the conduction edge, it's a shallow donor as far as this search shows, and any such trap is at most metastable. Its starts had the ion at or beside its site, so that form and level are for an ion that has had no time to diffuse away. Parting into a neutral vacancy and a distant ion is often lower, and is estimated apart, where both were calculated. That adds the vacancy's formation energy to that of the added ion that is its cell's lowest in r²SCAN, with no interaction or barrier. Charge 0 wasn't searched, since all three traps of one electron that we tested gave it to the band in a larger cell. A formation energy has the Fermi level at the same method's conduction edge, counts F from ½F₂ and O from ½O₂ at rest, and has Kumagai and Oba's correction for a charge's images. A level (q/q′) is the Fermi level at which those charges' lowest forms tie. Unless they say otherwise, levels are counted from the same method's conduction edge in the perfect cell, with its atoms at rest, so a positive one is in the band. The valence edge is that cell's highest filled level, and a level under it means that the holes would rather be in the band. Two charges' forms may lie at different places, and what is calculated from both then includes the energy of that move. A site that has no such form, as one that traps nothing, has no value. At 30 sites of ten such defects in three compositions, r²SCAN's search was repeated with up to twice the starts and other random shakes. Of their 55 forms, 51 kept their energy within 0.05 eV. The other four differed by 0.3 to 0.5 eV (20 to 35% of r²SCAN's mean gap), two each way, so a search can miss a lower form. The two that fell were among the five traps beside F or Cl, so the level (+1/−1) may well be too high, there by 0.15 eV. In cells four times as large, relaxed again in r²SCAN at the lower cutoff and with no new search, 55 formation energies moved by 0.13 eV, and 39 levels by 0.12 (root mean squares; both about 9% of that gap). Those of charged added O, of two holes and of two trapped electrons moved by up to 0.5. At the same structures, 16 r²SCAN levels differed in VASP by 0.04 eV, and 47 formation energies by 0.08 (root mean squares; 3 and 6% of that gap). From each method's conduction edge, 27 two-electron levels of added O, and of N, F or Cl in an O's place, lay on average 0.60 eV higher in r²SCAN than in the RPA with G₀W₀'s edge, and 0.42 higher in HSE06 (20 and 14% of G₀W₀'s gap). DD-PBE0's and HISS's differed from the RPA's by 2 and 4% of it (root mean squares). No energy or level of this defect in an amorphous film was compared with a measurement, so those and their trends with composition are unchecked. In crystals, the enthalpies of making ZnF₂ and GaF₃ from their metals' oxides and F₂, with O₂ given off, were compared with measured ones, at 298 K and with r²SCAN's harmonic modes. HSE06's were 2.5% off (0.05 eV for each F; a root mean square), within our bar of 0.2 eV, r²SCAN's and DD-PBE0's 3%, and HISS's 6%. In crystalline In₂O₃ and ZnO, r²SCAN's search found no form that traps further electrons. That agrees with measured films of In₂O₃ and (Mg,Zn)O, in which F is a shallow donor, though most of their F gives no carrier. HSE06's gap of amorphous InGaZnO₄ is 21% under measured ones, and DD-PBE0's and HISS's are 8 to 9% over."], "members": [{"member": "cell 2, site 143 (InZn3)", "r²SCAN": -4.94, "HSE06": -4.51, "DD-PBE0": -4.22, "HISS": -4.65, "HSE06, relaxed": -4.49}, {"member": "cell 2, site 94 (Zn4)", "r²SCAN": -5.7, "HSE06": -5.47, "DD-PBE0": -5.19, "HISS": -5.85, "HSE06, relaxed": -5.44}, {"member": "cell 3, site 128 (In2Zn2)", "note": "The bare vacancy is shallow in r²SCAN.", "r²SCAN": -5.16, "HSE06": -4.68, "DD-PBE0": -4.4, "HISS": -4.76, "HSE06, relaxed": -4.66}, {"member": "cell 3, site 145 (InZn3)", "r²SCAN": -5.11, "HSE06": -4.75, "DD-PBE0": -4.46, "HISS": -4.87, "HSE06, relaxed": -4.73}, {"member": "cell 4, site 113 (Zn4)", "note": "The bare vacancy is shallow in r²SCAN.", "r²SCAN": -5.14, "HSE06": -4.78, "DD-PBE0": -4.5, "HISS": -4.99, "HSE06, relaxed": -4.75}, {"member": "cell 4, site 115 (Zn4)", "r²SCAN": -4.83, "HSE06": -4.47, "DD-PBE0": -4.19, "HISS": -4.67, "HSE06, relaxed": -4.44}, {"member": "cell 5, site 147 (In2Zn2)", "r²SCAN": -5.1, "HSE06": -4.62, "DD-PBE0": -4.33, "HISS": -4.64, "HSE06, relaxed": -4.59}, {"member": "cell 6, site 120 (Zn4)", "note": "The bare vacancy is shallow in r²SCAN.", "r²SCAN": -5.59, "HSE06": -5.16, "DD-PBE0": -4.87, "HISS": -5.21, "HSE06, relaxed": -5.12}], "agreement": {"margin": 0.05, "all methods": {"on_each_member's_sign": {"agree": 8, "disagree": 0}, "on_each_pair's_order": {"agree": 20, "disagree": 0, "too_close_to_tell": 8}}, "HSE06 against r²SCAN": {"on_each_member's_sign": {"agree": 8, "disagree": 0}, "on_each_pair's_order": {"agree": 22, "disagree": 0, "too_close_to_tell": 6}, "mean_difference": 0.391, "mean_absolute_difference_as_percent_of_the_mean_size": 7.5, "mean_absolute_difference_in_changes_between_members_as_percent_of_their_mean_size": 27.5}, "DD-PBE0 against r²SCAN": {"on_each_member's_sign": {"agree": 8, "disagree": 0}, "on_each_pair's_order": {"agree": 22, "disagree": 0, "too_close_to_tell": 6}, "mean_difference": 0.676, "mean_absolute_difference_as_percent_of_the_mean_size": 13.0, "mean_absolute_difference_in_changes_between_members_as_percent_of_their_mean_size": 28.6}, "HISS against r²SCAN": {"on_each_member's_sign": {"agree": 8, "disagree": 0}, "on_each_pair's_order": {"agree": 20, "disagree": 0, "too_close_to_tell": 8}, "mean_difference": 0.241, "mean_absolute_difference_as_percent_of_the_mean_size": 5.4, "mean_absolute_difference_in_changes_between_members_as_percent_of_their_mean_size": 65.2}, "HSE06, relaxed against r²SCAN": {"on_each_member's_sign": {"agree": 8, "disagree": 0}, "on_each_pair's_order": {"agree": 22, "disagree": 0, "too_close_to_tell": 6}, "mean_difference": 0.419, "mean_absolute_difference_as_percent_of_the_mean_size": 8.1, "mean_absolute_difference_in_changes_between_members_as_percent_of_their_mean_size": 27.7}}}, {"quantity": "the energy of filling the same site's vacancy from ½F₂, from charge +2 to +1, with electrons at the conduction edge, in eV", "methods_and_checks": ["Plane-wave PAW DFT in our DFT code, in periodic amorphous cells of about 72 metal atoms that a learned potential quenched and r²SCAN relaxed. r²SCAN found the structures, and the hybrids are single points there. DD-PBE0 has 1/ε∞ of exact exchange, and HISS is a double range-separated hybrid. Each site is an O that was chosen at random, apart from its cell's others. \"HSE06, relaxed\" is no single point, but has each structure converged again in HSE06. At each charge DFT relaxed starting structures about the site. Where a first round of those gave a form of the wanted sort, with an even number of electrons, a learned potential proposed more. The lowest form of that sort was taken, which needn't be the lowest in the cell. Where hops were searched, it then settled, step by step, into any lower minimum that it reaches with its charge kept, either over less than 0.2 eV or, if that minimum is no hop away, by a way no higher than its lowest hop. The film wasn't annealed about it. At +1 it's the ion F⁻ at the chosen O's site, or within 2.5 Å of it. At −1, r²SCAN searched for a form that traps two further electrons on metals, of which one lies within 4.2 Å of that site or of the ion. Where there is none, or the level (+1/−1) lies over the conduction edge, it's a shallow donor as far as this search shows, and any such trap is at most metastable. Its starts had the ion at or beside its site, so that form and level are for an ion that has had no time to diffuse away. Parting into a neutral vacancy and a distant ion is often lower, and is estimated apart, where both were calculated. That adds the vacancy's formation energy to that of the added ion that is its cell's lowest in r²SCAN, with no interaction or barrier. Charge 0 wasn't searched, since all three traps of one electron that we tested gave it to the band in a larger cell. A formation energy has the Fermi level at the same method's conduction edge, counts F from ½F₂ and O from ½O₂ at rest, and has Kumagai and Oba's correction for a charge's images. A level (q/q′) is the Fermi level at which those charges' lowest forms tie. Unless they say otherwise, levels are counted from the same method's conduction edge in the perfect cell, with its atoms at rest, so a positive one is in the band. The valence edge is that cell's highest filled level, and a level under it means that the holes would rather be in the band. Two charges' forms may lie at different places, and what is calculated from both then includes the energy of that move. A site that has no such form, as one that traps nothing, has no value. At 30 sites of ten such defects in three compositions, r²SCAN's search was repeated with up to twice the starts and other random shakes. Of their 55 forms, 51 kept their energy within 0.05 eV. The other four differed by 0.3 to 0.5 eV (20 to 35% of r²SCAN's mean gap), two each way, so a search can miss a lower form. The two that fell were among the five traps beside F or Cl, so the level (+1/−1) may well be too high, there by 0.15 eV. In cells four times as large, relaxed again in r²SCAN at the lower cutoff and with no new search, 55 formation energies moved by 0.13 eV, and 39 levels by 0.12 (root mean squares; both about 9% of that gap). Those of charged added O, of two holes and of two trapped electrons moved by up to 0.5. At the same structures, 16 r²SCAN levels differed in VASP by 0.04 eV, and 47 formation energies by 0.08 (root mean squares; 3 and 6% of that gap). From each method's conduction edge, 27 two-electron levels of added O, and of N, F or Cl in an O's place, lay on average 0.60 eV higher in r²SCAN than in the RPA with G₀W₀'s edge, and 0.42 higher in HSE06 (20 and 14% of G₀W₀'s gap). DD-PBE0's and HISS's differed from the RPA's by 2 and 4% of it (root mean squares). No energy or level of this defect in an amorphous film was compared with a measurement, so those and their trends with composition are unchecked. In crystals, the enthalpies of making ZnF₂ and GaF₃ from their metals' oxides and F₂, with O₂ given off, were compared with measured ones, at 298 K and with r²SCAN's harmonic modes. HSE06's were 2.5% off (0.05 eV for each F; a root mean square), within our bar of 0.2 eV, r²SCAN's and DD-PBE0's 3%, and HISS's 6%. In crystalline In₂O₃ and ZnO, r²SCAN's search found no form that traps further electrons. That agrees with measured films of In₂O₃ and (Mg,Zn)O, in which F is a shallow donor, though most of their F gives no carrier. HSE06's gap of amorphous InGaZnO₄ is 21% under measured ones, and DD-PBE0's and HISS's are 8 to 9% over."], "members": [{"member": "cell 2, site 143 (InZn3)", "r²SCAN": -4.66, "HSE06": -4.71, "DD-PBE0": -5.04, "HISS": -5.37, "HSE06, relaxed": -4.71}, {"member": "cell 2, site 94 (Zn4)", "r²SCAN": -4.47, "HSE06": -4.59, "DD-PBE0": -4.93, "HISS": -5.45, "HSE06, relaxed": -4.6}, {"member": "cell 3, site 128 (In2Zn2)", "r²SCAN": -4.75, "HSE06": -4.79, "DD-PBE0": -5.12, "HISS": -5.48, "HSE06, relaxed": -4.79}, {"member": "cell 3, site 145 (InZn3)", "r²SCAN": -4.53, "HSE06": -4.57, "DD-PBE0": -4.9, "HISS": -5.2, "HSE06, relaxed": -4.57}, {"member": "cell 4, site 113 (Zn4)", "r²SCAN": -4.04, "HSE06": -4.02, "DD-PBE0": -4.35, "HISS": -4.59, "HSE06, relaxed": -4.07}, {"member": "cell 4, site 115 (Zn4)", "r²SCAN": -3.75, "HSE06": -3.78, "DD-PBE0": -4.11, "HISS": -4.45, "HSE06, relaxed": -3.8}, {"member": "cell 5, site 147 (In2Zn2)", "r²SCAN": -4.23, "HSE06": -4.23, "DD-PBE0": -4.56, "HISS": -4.99, "HSE06, relaxed": -4.23}, {"member": "cell 6, site 120 (Zn4)", "r²SCAN": -4.67, "HSE06": -4.56, "DD-PBE0": -4.9, "HISS": -5.17, "HSE06, relaxed": -4.55}], "agreement": {"margin": 0.05, "all methods": {"on_each_member's_sign": {"agree": 8, "disagree": 0}, "on_each_pair's_order": {"agree": 22, "disagree": 3, "too_close_to_tell": 3}}, "HSE06 against r²SCAN": {"on_each_member's_sign": {"agree": 8, "disagree": 0}, "on_each_pair's_order": {"agree": 24, "disagree": 0, "too_close_to_tell": 4}, "mean_difference": -0.0187, "mean_absolute_difference_as_percent_of_the_mean_size": 1.2, "mean_absolute_difference_in_changes_between_members_as_percent_of_their_mean_size": 18.2}, "DD-PBE0 against r²SCAN": {"on_each_member's_sign": {"agree": 8, "disagree": 0}, "on_each_pair's_order": {"agree": 24, "disagree": 0, "too_close_to_tell": 4}, "mean_difference": -0.351, "mean_absolute_difference_as_percent_of_the_mean_size": 8.0, "mean_absolute_difference_in_changes_between_members_as_percent_of_their_mean_size": 18.2}, "HISS against r²SCAN": {"on_each_member's_sign": {"agree": 8, "disagree": 0}, "on_each_pair's_order": {"agree": 22, "disagree": 3, "too_close_to_tell": 3}, "mean_difference": -0.7, "mean_absolute_difference_as_percent_of_the_mean_size": 16.0, "mean_absolute_difference_in_changes_between_members_as_percent_of_their_mean_size": 40.0}, "HSE06, relaxed against r²SCAN": {"on_each_member's_sign": {"agree": 8, "disagree": 0}, "on_each_pair's_order": {"agree": 24, "disagree": 0, "too_close_to_tell": 4}, "mean_difference": -0.0275, "mean_absolute_difference_in_changes_between_members_as_percent_of_their_mean_size": 17.9}}}, {"quantity": "the barrier of the lowest hop found at charge +1 (F changes places with an O), in eV", "methods_and_checks": ["Plane-wave PAW DFT in our DFT code, in periodic amorphous cells of about 72 metal atoms that a learned potential quenched and r²SCAN relaxed. r²SCAN found the structures, and the hybrids are single points there. DD-PBE0 has 1/ε∞ of exact exchange, and HISS is a double range-separated hybrid. Each site is an O that was chosen at random, apart from its cell's others. \"HSE06, relaxed\" is no single point, but has each structure converged again in HSE06. At each charge DFT relaxed starting structures about the site. Where a first round of those gave a form of the wanted sort, with an even number of electrons, a learned potential proposed more. The lowest form of that sort was taken, which needn't be the lowest in the cell. Where hops were searched, it then settled, step by step, into any lower minimum that it reaches with its charge kept, either over less than 0.2 eV or, if that minimum is no hop away, by a way no higher than its lowest hop. The film wasn't annealed about it. At +1 it's the ion F⁻ at the chosen O's site, or within 2.5 Å of it. At −1, r²SCAN searched for a form that traps two further electrons on metals, of which one lies within 4.2 Å of that site or of the ion. Where there is none, or the level (+1/−1) lies over the conduction edge, it's a shallow donor as far as this search shows, and any such trap is at most metastable. Its starts had the ion at or beside its site, so that form and level are for an ion that has had no time to diffuse away. Parting into a neutral vacancy and a distant ion is often lower, and is estimated apart, where both were calculated. That adds the vacancy's formation energy to that of the added ion that is its cell's lowest in r²SCAN, with no interaction or barrier. Charge 0 wasn't searched, since all three traps of one electron that we tested gave it to the band in a larger cell. A hop moves the defect by over 1.5 Å, or changes which anions are bonded to each other. It keeps its charge all the way, and in r²SCAN has a barrier back of at least 0.15 eV. Ways on which the charge leaves for a band weren't aimed at, and don't count. A move of under 2.5 Å counts only if the ion both loses a metal and gains one. Changing places with an O was hardly searched. A hop may only cross the void that it's in, and leaving that can take several times as much, so the lowest doesn't show how mobile it is. Its hops were aimed at places between the film's atoms. Most leave its own site vacant, though an O may move in. Those by way of a second vacancy, which may be far lower, weren't searched. A hop's barrier is r²SCAN's highest saddle over the start, with no zero-point energy or correction for images. Where it has several, those within 0.1 eV of that one were tested too, and some lower ones, as where its prefactor is large. Its rate adds the waiting time over any of them that lengthens the wait by a quarter or more in some method. An untested one may still be the slowest. A rate is along that one way, and counts no time in any minimum but the start. A hop's end may fall further. A single hop may be undone, so these aren't the activation energies of diffusion. A hop is a site's lowest of its sort in r²SCAN, even where the defect would sooner ionise. A site has no value where none of that sort was converged, and may have none where its search suggests a lower one, so those that have one needn't be typical. Nor has it one in a method in which the hop is shallow, with a filled level at its start or a counted saddle over the conduction edge or within 0.3 eV of it. Of a site's hops that end with the same sort of bonds among anions, only the lowest counts, and none does where a lower way was left unjoined. At 14 sites of seven such defects in two compositions, r²SCAN's search was repeated with about twice the starts and paths. Two, of F and Cl in an O's place, found lower starts and hadn't ended. Of the others' 14 lowest barriers, eight stayed within 0.05 eV, and six fell, by 3 to 23%, so a lower hop is often missed. Converged again in cells four times as large, in r²SCAN at the lower cutoff, 13 barriers moved by 0.06 eV (root mean square; 4% of their mean), and one of them by about 20%. Another, which moves 26 atoms, didn't converge there. At the same structures, 94 r²SCAN barriers, none of them O₂'s, differed in VASP by 0.05 eV (root mean square; 4% of their mean), and the oxide ion's by 9%. Against the RPA at the same structures, 131 barriers of F, Cl, N₂ and the oxide ion differed by 8% in r²SCAN, 4% in HSE06, 5% in DD-PBE0 and 14% in HISS (root mean squares, over their mean of 1.3 eV). These defects' prefactors weren't tested, and nor was the harmonic approximation. We know of no measured barrier or rate that is surely this defect's, so these values are unchecked."], "members": [{"member": "cell 2, site 143 (InZn3)", "r²SCAN": 1.93, "HSE06": 1.94, "DD-PBE0": 1.93, "HSE06, relaxed": 1.94}, {"member": "cell 5, site 98 (Zn4)", "note": "Its defect led to a lower form of the cell.", "r²SCAN": 1.95, "HSE06": 2.04, "DD-PBE0": 2.04, "HISS": 2.13, "HSE06, relaxed": 2.04}, {"member": "cell 6, site 72 (In2Zn)", "r²SCAN": 1.57, "HSE06": 1.64, "DD-PBE0": 1.64, "HISS": 1.68, "HSE06, relaxed": 1.64}]}]}